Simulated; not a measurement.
{"formula": "BiZnVO5", "space_group": "P2_1/c", "property": "refractive index and optical absorption", "method": {"name": "r²SCAN by independent particles, moved to HSE06's gap, without excitons, local fields, phonons or spin–orbit coupling", "program": "dft", "known_error": "In our tests on 54 crystals with direct gaps over 1.2 eV, it missed the refractive index measured below the gap by 3% on average, while Abbe numbers were about a quarter too high, and absorption near the edge was often only half the measured."}, "notes": ["If p, d or f levels of Bi form a band edge, spin–orbit coupling mixes them, which can brighten a weak or forbidden transition, though not one that parity forbids.", "The onsets share the error of HSE06's gap. In our tests on 35 oxides of early transition metals to which it gave over 4 eV, HSE06's gap was always wider than the measured one, mostly an edge of absorption, by 1.0 eV on average.", "Coordinates of k are in the reciprocal axes of the conventional cell.", "The remaining notes are on the crystal's structure and ground state.", "With spin–orbit coupling a gap in r²SCAN is usually too narrow, so it needn't be nearer the real one than the gap without."], "caution": "Some of these results are doubtful; see the notes after them.", "structure": {"cell": {"a": 5.266, "b": 11.692, "c": 7.867, "beta": 112.78}, "sites": [["Bi", "4e", 0.0696, 0.0946, 0.1825], ["Zn", "4e", 0.4504, 0.0823, 0.8286], ["V", "4e", 0.1832, 0.6494, 0.9695], ["O", "4e", 0.1589, 0.1729, 0.6358], ["O", "4e", 0.2483, 0.5756, 0.1707], ["O", "4e", 0.2368, 0.0248, 0.9823], ["O", "4e", 0.2936, 0.5692, 0.8252], ["O", "4e", 0.3197, 0.715, 0.51]], "relaxed_in": "r²SCAN", "starting_structure": "a calculated one from the Materials Project"}, "values": {"refractive_index_at_long_wavelengths": 2.15, "electronic_permittivity": 4.62, "refractive_index_at_589_nm": 2.22, "refractive_index_at_589_nm_by_polarisation": {"nearly perpendicular to the bc plane": 2.18, "at 3° from c": 2.23, "along b": 2.26}, "birefringence_at_long_wavelengths": 0.071, "birefringence_at_589_nm": 0.085, "abbe_number": 21, "onset_of_direct_absorption_at_1_per_μm_eV": 4.31, "onset_above_band_gap_eV": 0.07, "onset_of_direct_absorption_at_10_per_μm_eV": 4.37, "direct_absorption_at_589_nm_per_μm": 0, "efficiency_of_an_ideal_solar_cell_0.5_μm_thick_by_direct_absorption_percent": 0.0}, "ground_state": {"method": "r²SCAN", "program": "dft", "energy_above_hull_meV_per_atom": 11, "magnetic_order": "none"}, "notes_on_the_results": {"notes": ["Every transition is moved up by 0.97 eV, which makes the least direct gap 4.31 eV, as in HSE06. The band gap in HSE06 is 4.24 eV, and without phonons nothing is absorbed between the two.", "The transition across r²SCAN's least direct gap, at a point near k = (0.4, 0, −0.3), is weak: its Kane energy 2|p|²/m is 0.29 eV, as a mean over polarisations. The first transition at that point whose mean Kane energy is 1 eV or more lies 1.11 eV higher. But absorption is strong just above that gap, so the transition across the least direct gap doesn't describe the edge.", "The polarisations' onsets lie close together: their spread, from where one reaches 1 per μm to where all do, is 0.06 eV.", "Up to 11 eV, the mean ε₂, smoothed by 0.1 eV, has a peak of 7.3 at 7.9 eV.", "Spin–orbit coupling, which is left out, narrows the least direct gap by 0.15 eV, and may move the onsets by as much.", "The remaining notes are on the crystal's structure and ground state.", "Learned potentials relaxed some other structures of this formula and put them higher, and DFT didn't calculate them, so one may still be lower.", "The ground state's band edges weren't searched for again with spin–orbit coupling, so its gap with that may be too wide.", "Without spin–orbit coupling, a wide gap in r²SCAN of an oxide of Bi is typically within about 10% of the measured edge of absorption."]}, "run_times": {"this_property": ["HSE06 single point with band energies (32 atoms, 12 k-points, bands at 9 k-points): 42 s on 16 vCPUs (AMD EPYC).", "r²SCAN single point with independent-particle optics (32 atoms, 40 k-points, 256 bands, k·p interpolation between the k-points): 67 s on 16 vCPUs (AMD EPYC).", "r²SCAN single point with independent-particle optics (32 atoms, 40 k-points, 1 k-point for the optics, 70 empty bands): 24 s on 16 vCPUs (AMD EPYC).", "Together these used 35 vCPU-minutes."]}}